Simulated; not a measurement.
{"formula": "U2S3I2", "space_group": "C2/m", "property": "effective masses", "method": {"name": "r²SCAN+rVV10 without spin–orbit coupling or phonons, as the bare bands' conductivity masses, averaged over each edge's carriers at 300 K", "program": "The DFT code and BoltzTraP2 26.3.1"}, "notes": ["A carrier's mass is the harmonic mean over directions.", "The distance to the next band is the least at one k-point, among the states within 0.1 eV of the edge.", "A density-of-states mass is that of one band with both spins which would hold as many carriers.", "The moments are held in their order, which a real crystal may have lost at 300 K. Another order, even of nearly the same energy, can halve or double a heavy mass.", "In reality an actinide's 5f bands are much changed by spin–orbit coupling and by correlation, which are left out, so the figures for any edge that is made of them are only a rough guide.", "Coordinates of k are in the reciprocal axes of the conventional cell.", "The remaining notes are on the crystal's structure and ground state.", "A partly filled 5f shell has several states in r²SCAN, and a calculation can end in one that is up to 0.1 eV per atom above the lowest, with another gap and another ranking of the magnetic orders.", "The ground state's moments on uranium are the spins alone, without the orbital moments that spin–orbit coupling brings. The real moments on uranium, and their order, may be quite different, or they may vanish.", "r²SCAN puts the filled 5f levels of uranium too high and the empty ones too low, so the real gap may be much wider than r²SCAN's.", "r²SCAN+rVV10 can choose the wrong magnetic order, or give one to a crystal that really has none."], "caution": "Some of these results are doubtful; see the notes after them.", "structure": {"cell": {"a": 12.021, "b": 3.941, "c": 8.917, "beta": 118.21}, "sites": [["U", "4i", 0.3492, 0, 0.7493], ["S", "2a", 0, 0, 0], ["S", "4i", 0.1277, 0, 0.4329], ["I", "4i", 0.3418, 0, 0.211]], "relaxed_in": "r²SCAN+rVV10", "starting_structure": "a calculated one from the Alexandria database"}, "values": {"electron_mass_mₑ": 4.4, "electron_masses_by_direction_mₑ": {"along b": 2.3, "at 3° from a": 5.4, "at 3° from the normal to the ab plane": 14}, "electron_density_of_states_mass_mₑ": 4.7, "effective_density_of_conduction_states_at_300_K_per_cm3": 2.5e+20, "conduction_bottom_at": "near k = (0.89, 0, −0.73)", "distance_to_the_next_conduction_band_of_its_spin_eV": 0.06, "distance_to_the_conduction_bottom_of_the_other_spin_eV": 0.57, "hole_mass_mₑ": 1.7, "hole_masses_by_direction_mₑ": {"along b": 0.65, "at 15° from [101]": 5.3, "at 4° from [10−1]": 12}, "hole_density_of_states_mass_mₑ": 1.7, "effective_density_of_valence_states_at_300_K_per_cm3": 5.7e+19, "valence_top_at": "zone-boundary point k = (0, 0, 0.5)", "distance_to_the_next_valence_band_of_its_spin_eV": 0.01, "distance_to_the_valence_top_of_the_other_spin_eV": 0.32}, "ground_state": {"method": "r²SCAN+rVV10", "program": "dft", "energy_above_hull_meV_per_atom": 69, "magnetic_order": "ferromagnetic"}, "notes_on_the_results": {"notes": ["HSE06 puts the valence top at Γ, so the holes' masses may differ from these.", "The gap of these bands, 0.28 eV, is well under HSE06's, 1.02, so their edges may be other states than the real ones, or have other shapes.", "The remaining notes are on the crystal's structure and ground state.", "The crystal's relaxation began in space group P-1 with 7 atoms in the primitive cell, and ended within 0.03 Å of the higher symmetry of space group C2/m.", "The crystal's strongest bonds, judged by their lengths, formed layers before its relaxation, and now form a three-dimensional network."], "on_the_method": {"known_error": "We have no test on magnets or on bands as narrow as its electrons', whose masses depend strongly on the functional, and whose real carriers often hop as small polarons."}}, "run_times": {"this_property": ["r²SCAN+rVV10 single point with band energies, 6 runs (7 atoms, 192 k-points, spin-polarised): from 25 s (bands at 1 k-point) to 51 s (bands at 169 k-points) on 16 vCPUs (Intel Xeon), summing to 3.5 min.", "BoltzTraP2, band interpolation and Boltzmann transport (7 atoms, 9 bands, 701 irreducible k-points): 25 s on 4 vCPUs (AMD EPYC).", "Together these used 58 vCPU-minutes."]}}